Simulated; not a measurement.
{"formula": "CaPdPtGa5", "space_group": "Imm2", "property": "optical response and colour of a metal", "method": {"name": "r²SCAN", "program": "dft", "known_error": "In our tests on 21 metals, its reflectance near 633 nm missed the measured one by 4 percentage points in the median, but by 19 to 28 in copper, TiN and AuAl₂, and in an earlier test by 38 in VN."}, "notes": ["The spectrum is that of independent particles, without local fields or spin–orbit coupling. The free electrons' damping isn't calculated, but taken as 0.1 eV. The transitions between bands are smeared by 0.1 eV, and their lifetimes, which would smooth peaks and dips, are left out.", "A reflectance is a flat surface's at normal incidence, and the colour is that of its mirror reflection in daylight. They and ε are means over polarisations. The film is free-standing and has that mean ε, and the sunlight is AM1.5G. The sphere is far smaller than the wavelength, and a value for a range is a mean over photon energy.", "The lowest plasmon is taken as the first energy at which ε₁ rises through zero with an ε₂ under 2, or under 5 if that zero is sharp. The strongest peak of energy loss can lie far higher. Over 8 eV ε₁ often grazes zero, so the plasmon can be many eV wide, and another zero could have counted. Its energy hasn't been tested against measurement."], "values": {"unscreened_plasma_energy_of_free_electrons_eV": 5.21, "least_unscreened_plasma_energy_over_polarisations_eV": 4.64, "polarisation_of_plasmon_and_onset": "along a", "lowest_plasmon_eV": 14.22, "interband_onset_eV": null, "reflectance_percent": {"450 nm": 60, "550 nm": 65, "633 nm": 68, "650 nm": 68}, "permittivity_at_633_nm": {"ε1": -13, "ε2": 27}, "interband_ε2": {"0.5 eV": 44, "0.75 eV": 39, "1 eV": 41, "1.25 eV": 36, "1.5 eV": 36, "2 eV": 24, "3 eV": 11, "5 eV": 6.7}, "plasmonic_quality_−ε1/ε2_at_633_nm": 0.48, "colour_CIELAB": {"L*": 85, "a*": 0, "b*": 5, "C*": 5}, "sunlight_absorbed_by_an_opaque_piece_percent": 34, "daylight_through_a_10_nm_film_percent": 20, "width_of_hyperbolic_range_eV": 0.0, "absorption_of_a_small_sphere_in_water_um2_per_um3": {"400 to 700 nm": 16, "700 to 1350 nm": 3.9}, "mean_interband_ε2_from_800_to_2500_nm": 39}, "structure": {"cell": {"a": 3.989, "b": 7.307, "c": 9.935}, "sites": [["Ca", "2a", 0, 0, 0], ["Pd", "2b", 0, 0.5, 0.2415], ["Pt", "2b", 0, 0.5, 0.7536], ["Ga", "2b", 0, 0.5, 0.999], ["Ga", "4d", 0, 0.1938, 0.6394], ["Ga", "4d", 0, 0.1947, 0.3525]], "relaxed_in": "r²SCAN", "starting_structure": "a calculated one from the Open Quantum Materials Database"}, "ground_state": {"method": "r²SCAN", "program": "dft", "energy_above_hull_meV_per_atom": 58, "magnetic_order": "none"}, "notes_on_the_results": {"notes": ["The free electrons' plasma energy is 5.21 eV (5.7 along a, 4.6 along b and 5.3 along c). The plasmon is given for light polarised along a, where the crystal conducts best. With the transitions between bands, the lowest plasmon lies at 14.22 eV, where that polarisation's ε₁ rises through zero and ε₂, with the free electrons' part, is 0.60.", "For light polarised along a, the ε₂ of the transitions between bands is already over 1 at 0.3 eV, the lowest energy that is looked at, so no onset is given. A clear window, in which it stays under 1 just above the plasmon, is looked for only where the plasmon lies under 5 eV.", "At 633 nm, depending on the polarisation, it reflects 66% along a, 69% along b and 69% along c, a contrast of 3 points.", "The absorption of a small sphere of it in water has no strong, clear peak between 0.5 and 5 eV, but rises to 78 μm² per μm³ by 5 eV. The sphere's plasmon needs ε₁ near −3.5 and a small ε₂.", "From 1.06 eV to 1.33 eV, ε₁ is negative for one polarisation and positive for another, and that is the widest of several such stretches. But to count as hyperbolic it has to be larger in size than ε₂ in both, and no such range is 0.05 eV wide. Within that stretch it comes nearest at 1.24 eV, where ε is −4.0 + 33i along a, 3.5 + 46i along b and −6.2 + 32i along c."]}, "run_times": {"this_property": ["r²SCAN single point with independent-particle optics (8 atoms, 432 k-points, 216-point k-mesh for the optics, 115 bands, k·p interpolation between the k-points): 1.7 min on 4 vCPUs (AMD EPYC)."]}}